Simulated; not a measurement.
{"formula": "MnFeRu4Ga2", "space_group": "P4/mmm", "property": "electric field gradients and quadrupole couplings", "method": {"name": "r²SCAN", "program": "dft", "known_error": "In our tests on 74 crystals, none a known magnet or with a U, 83 quadrupole couplings lay typically 10% from the measured ones, but small ones can be far off, and in four salts with nearly degenerate d orbitals Fe's Mössbauer splittings were mostly 1.6 to 3 times too large."}, "notes": ["The gradients are for atoms at rest. Vzz is the tensor's principal value of largest size. A coupling is the size of eQVzz/h, for the isotope's tabulated quadrupole moment Q (Stone, IAEA, INDC(NDS)-0833, 2021). A site's number counts its element's sites in the structure's order.", "The remaining notes are on the crystal's structure and ground state.", "r²SCAN puts the magnetic metals Cr, Fe and Co too low in energy beside many of their compounds, so one that has been made can seem unstable, most of all where that element is among its competing phases.", "r²SCAN can give a metal moments that are too large, or that the real one lacks, and can choose the wrong order."], "caution": "Some of these results are doubtful; see the notes after them.", "structure": {"cell": {"a": 4.213, "c": 5.953}, "sites": [["Mn", "1a", 0, 0, 0], ["Fe", "1d", 0.5, 0.5, 0.5], ["Ru", "4i", 0, 0.5, 0.2503], ["Ga", "1b", 0, 0, 0.5], ["Ga", "1c", 0.5, 0.5, 0]], "relaxed_in": "r²SCAN", "starting_structure": "a calculated one from the Open Quantum Materials Database"}, "values": {"sites": {"Mn": {"Vzz_1e21_V_per_m2": 0.26, "asymmetry": 0.74, "isotope": "55Mn", "quadrupole_coupling_size_MHz": 2.08, "highest_NQR_line_MHz": 0.575}, "Fe": {"Vzz_1e21_V_per_m2": 0.26, "asymmetry": 0.9}, "Ru": {"Vzz_1e21_V_per_m2": -0.33, "asymmetry": 0.68, "isotope": "101Ru", "quadrupole_coupling_size_MHz": 3.68, "highest_NQR_line_MHz": 1.03}, "Ga1": {"Vzz_1e21_V_per_m2": -0.35, "asymmetry": 0.3, "Vzz_axis": "at 39° to its shortest bond (to Ru)", "isotope": "69Ga", "quadrupole_coupling_size_MHz": 1.47, "highest_NQR_line_MHz": 0.744}, "Ga2": {"Vzz_1e21_V_per_m2": 0.27, "asymmetry": 0.42, "Vzz_axis": "along c", "isotope": "69Ga", "quadrupole_coupling_size_MHz": 1.13, "highest_NQR_line_MHz": 0.584}}}, "ground_state": {"method": "r²SCAN", "program": "dft", "energy_above_hull_meV_per_atom": 1, "magnetic_order": "antiferromagnetic"}, "notes_on_the_results": {"notes": ["By Löwdin's projections, Ga1's p orbital along the axis of Vzz holds 0.84 electrons, and the two across it 0.84 each on average; Ga2's p orbital along the axis of Vzz holds 0.85 electrons, and the two across it 0.84 each on average. These counts move charge from anions to cations, so they compare only between sites with like neighbours, and to about 0.03 electron. In our tests an imbalance of under 0.2 electron followed the gradient poorly.", "At Mn, Fe and Ru, a coarser mesh of k-points may change the gradient by up to a quarter, or by 0.04 × 10²¹ V/m² where it is small.", "The gradients are those of the magnetic state, whose order, uneven filling of the orbitals or slight distortion can give a site a gradient or an asymmetry that the structure's symmetry forbids. Where it makes a site's atoms differ, the largest is given. Vzz runs from −0.33 to −0.28 at Ru. An NQR line leaves out the hyperfine field of that order, which would split it.", "Where the asymmetry is near 1, Vzz's sign and axis say little."]}, "run_times": {"this_property": ["r²SCAN single point with electric field gradients, 2 runs (16 atoms, spin-polarised): 56 s (420 k-points) and 1.8 min (864 k-points) on 16 vCPUs (AMD EPYC).", "r²SCAN single point (16 atoms, 432 k-points, spin-polarised): 64 s on 16 vCPUs (AMD EPYC).", "Together these used 61 vCPU-minutes."]}}